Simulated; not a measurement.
{"formula": "Li3Mn2PaSe6", "space_group": "C2/m", "property": "magnetic ground state among collinear orders", "method": {"name": "r²SCAN", "program": "dft", "known_error": "On insulators without a U in our tests, it told rightly whether a magnet has a net moment or is an antiferromagnet in 124 of 135, missed measured ordered moments by 0.4 μB on average, and gave an order to 9 of 22 that really have none. Its competing phases and elements may have used any of our builds. Put on one zero, their energies agreed within 0.13 meV per atom in nine of ten, but about one magnetic run in fifty ended in another state."}, "notes": ["The moments are spins alone, and a site's is that within a sphere whose radius is about 0.4 of its atom's shortest bond.", "The values with spin–orbit coupling rest on a further run, with no atom moved and the spins started along c. All the others leave it out.", "Few compounds of Pa have been made, so a missing competing phase is likelier than usual.", "With spin–orbit coupling a gap in r²SCAN is usually too narrow, so it needn't be nearer the real one than the gap without."], "caution": "Some of these results are doubtful; see the notes after them.", "structure": {"cell": {"a": 6.737, "b": 11.667, "c": 6.833, "beta": 109.15}, "sites": [["Li", "2a", 0, 0, 0], ["Li", "4g", 0, 0.3349, 0], ["Mn", "4h", 0, 0.167, 0.5], ["Pa", "2d", 0, 0.5, 0.5], ["Se", "4i", 0.2423, 0, 0.7441], ["Se", "8j", 0.2493, 0.1694, 0.2548]], "relaxed_in": "r²SCAN", "starting_structure": "a calculated one from the Alexandria database"}, "values": {"magnetic_order": "antiferromagnetic", "kind_of_order_is_decided_in_this_method": true, "net_moment_μB_per_formula_unit": 0.0, "site_moments_μB": {"Mn": [4.4, -4.4]}, "with_spin_orbit": {"sizes_of_spin_moments_μB": {"Mn": 4.4}}, "without_it_on_the_same_k_points": {"sizes_of_spin_moments_μB": {"Mn": 4.4}}, "list_of_orders": [{"order": "the ground state's order (spins opposed in all of the Mn–Mn pairs at 3.89 Å and half at 6.83 Å)", "energy_meV_per_magnetic_atom": -20}, {"order": "spins opposed in 1/3 of the Mn–Mn pairs at 3.89 Å and 1/4 at 6.83 Å", "energy_meV_per_magnetic_atom": -16.2}, {"order": "spins opposed in 1/3 of the Mn–Mn pairs at 3.89 Å and 3/4 at 6.83 Å", "energy_meV_per_magnetic_atom": -16.1}, {"order": "spins opposed in 1/3 of the Mn–Mn pairs at 3.89 Å and all at 6.83 Å", "energy_meV_per_magnetic_atom": -16.0}, {"order": "parallel spins", "energy_meV_per_magnetic_atom": 0}]}, "ground_state": {"method": "r²SCAN", "program": "dft", "energy_above_hull_meV_per_atom": 0}, "notes_on_the_results": {"notes": ["By their coarse meshes of k-points, the list's energies can be several meV off.", "Spins are opposed in all of the Mn–Mn pairs at 3.89 Å. The spins form alternating (010) layers, 1.9 to 3.9 Å apart.", "This is the lowest state found from 12 collinear starts. The list's distances and energies, per Mn, are from rougher runs with fewer k-points, on the structure relaxed from parallel spins. With the full k-points, and relaxed only where that promised a gain, this state lies 21 meV per Mn below parallel spins. Relaxing this order promised next to no gain, so its structure is the one to which the parallel start relaxed. The list leaves out further states, from −15.9 up.", "Without a U, the gap in r²SCAN of a compound with moments on an open d shell can be several times too narrow."]}}